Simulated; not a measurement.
{"material": "amorphous Si₀.₉Ca₀.₁O₁.₉ on Si", "family": "amorphous insulators on silicon, germanium and other cubic channels", "design": {"channel": "Si", "host": "Si", "guest": "Ca", "share": 0.1, "nitrogen": 0}, "what": "band alignment of amorphous Si₀.₉Ca₀.₁O₁.₉ and Si(001), as the mean of 10 stacks", "method": "A stack is periodic, with two abrupt interfaces on Si(001), and has no native oxide, interlayer, hydrogen or fixed charge. The insulator has just enough extra anions to take the electrons of the faces' cut bonds. The insulator was melted and quenched between the faces by the learned potential PET-MAD, with every mass set to 25 u, under restraints that keep the channel whole, its back bonds free of anions, the anions apart and the film unpolarised. Then r²SCAN relaxed it for up to about eight steps at one k-point, with the channel's inner planes held, and lined up the two sides by the potentials at their atoms. The insulator's edges are medians over 6 cells of the glass alone, which PET-MAD quenched and r²SCAN relaxed. They are from PBE0 with 1/ε∞ of exact exchange, in one snapshot of PET-MAD's zero-point and 300 K vibrations. The channel's edges are HSE06's at r²SCAN's lattice, with the valence edge raised as spin–orbit coupling raises r²SCAN's. The code is our DFT code, but for the channel's lattice and spin–orbit shift and the glass's ε∞, which are VASP's. The optical permittivity is from r²SCAN in VASP.", "check_against_measurements": {"summary": "This method failed its check, against internal photoemission from one group on 12 channels and photoemission from seven groups on silicon. Between channels, a change in the insulator's conduction edge over the channel's valence edge was 0.68 eV off (root mean square), where 0.5 was allowed and predicting no change gives 0.70. A change of insulator was 0.69 eV off for electrons, against 0.64, and 0.87 for holes, against 0.92. Without silica, both were about twice as far off as predicting no change. Against internal photoemission, the conduction edges of insulators other than silica lay 0.5 eV too low on silicon, on average, and 0.5 eV too high on germanium. Barriers for holes were 0.7 eV too high on average, and Al₂O₃'s and HfO₂'s on silicon 0.9 to 2.3 eV too high. Nine of the alloy channels weren't compared, SiGe among them. The channel's gap, which the barrier for electrons subtracts, is unchecked, as are the density, the permittivity and the bonds.", "properties": {}}, "caveats": ["The potential feels no long-range field, and it sets where the ions near the interface end up, and so the interface's dipole. Melting eight pairs again in r²SCAN moved their mean barriers by up to 0.7 eV, and the standard errors leave that out.", "A stack has a gap if r²SCAN gives it over 0.3 eV at its one k-point. The others are averaged in, and the mean is unsound if they are the majority.", "By our own rule, a cell is partly crystallised if its cations' strongest Bragg peak is over half a perfect crystal's. Glassy ones have 0.15 to 0.4 of it, and some lie between.", "The hybrid's gaps of these glasses can miss those of real films by about 2 eV either way. Silica's is 9.9 eV against a measured 8.9 (Afanas'ev and Stesmans, 2000)."], "against_photoemission": "This very pair wasn't compared. In the check's SiO₂ on Si, the insulator's conduction edge over the channel's valence edge is 0.11 eV below the median of 3 series of measurements (whose values span 0.2 eV), and the barrier for holes is 1.13 eV above the median of 5 series of measurements (whose values span 0.5 eV). This design may miss by another amount.", "percent_of_stacks_with_a_gap": 70.0, "channel_gap_ev": 1.117, "values": {"electron_barrier_ev": 2.688, "hole_barrier_ev": 4.856, "insulator_gap_ev": 8.661, "density_g_cm3": 2.307, "optical_permittivity": 2.212}, "standard_errors_of_sampling": {"electron_barrier_ev": 0.211, "hole_barrier_ev": 0.227, "insulator_gap_ev": 0.093, "density_g_cm3": 0.049, "optical_permittivity": 0.027}, "standard_deviation_between_stacks_ev": 0.608, "with_the_glass_edges_from": {"r2scan": {"electron_barrier_ev": 1.609, "hole_barrier_ev": 2.286}, "hse06": {"electron_barrier_ev": 1.815, "hole_barrier_ev": 3.123}, "dielectric_dependent_pbe0_at_rest": {"electron_barrier_ev": 2.846, "hole_barrier_ev": 4.954}}, "partly_crystallised_but_counted_with_the_rest": {"stacks": "0 of 10", "cells_of_the_glass": "0 of 6"}, "definitions": "The barrier for holes is the channel's valence edge less the insulator's, and that for electrons is the insulator's conduction edge less the channel's. By our own rule, the glass's valence edge passes over one filled level for every 20 anions, which in oxides usually puts it 0.2 to 0.7 eV under the highest, and with nitrogen can put it further. Its conduction edge passes over up to as many empty levels that are spread over fewer than ten atoms.", "run_times": ["r²SCAN and HSE06 on the channel's crystal in our DFT code (8 atoms): 26 s on 16 vCPUs (Intel Xeon).", "melt, quench and vibrations of the glass with PET-MAD, 6 runs (116 atoms): 1,632 to 4,626 s each on 4 vCPUs (AMD EPYC, Intel Xeon).", "r²SCAN relaxation of the glass in our DFT code, 6 runs (116 atoms): 121 to 606 s each on 16 vCPUs (AMD EPYC, Intel Xeon).", "levels of the glass in our DFT code, once with HSE06 and twice with dielectric-dependent PBE0, 6 runs (116 atoms): 192 to 542 s each on 16 vCPUs (AMD EPYC, Intel Xeon).", "melt and quench of the insulator on the channel with PET-MAD, 10 runs (229 atoms): 772 to 1,442 s each on 16 vCPUs (AMD EPYC, Intel Xeon).", "r²SCAN relaxation of the stack in our DFT code, 10 runs (229 atoms): 102 to 323 s each on 16 vCPUs (AMD EPYC, Intel Xeon)."]}